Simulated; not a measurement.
{"formula": "Ca2Fe(PO4)2·2H2O", "space_group": "P-1", "property": "magnetic ordering temperature, exchange couplings and magnons", "method": {"name": "r²SCAN+U (U = 2.5 eV on Fe) fit to collinear orders' energies, with a classical Monte Carlo", "program": "The DFT code and UppASD 6.0.2", "known_error": "On oxides and fluorides with a U it was mostly too low, and came within a quarter of the measured ordering temperature for 7 of 9 in our first test but only 1 of 11 in a second, where it gave 0.1 to 2 times the measured one, and it was far too high for a ferromagnetic iodide."}, "notes": ["The couplings are from the energies of collinear orders, with the relaxed crystal held. 14 runs were made, in cells of up to 38 atoms. The k-meshes have 24 to 36 points.", "They are fitted to E = −Σ J e·e over pairs of unit vectors, so a positive J favours parallel spins. There are 7 couplings, out to 8.7 Å, which take in those of longer bonds. They have as many terms as there are energies, so nothing tests the fit.", "The magnons are from linear spin-wave theory without anisotropy.", "The Curie–Weiss temperature is much rougher than an ordering temperature, and can have the wrong sign where couplings compete.", "A coupling's neighbours are the number of such pairs that an atom of its first site has, on average.", "With the same couplings, quantum spins S would have mean-field and Curie–Weiss temperatures (S + 1)/S times as large as these classical ones.", "With a U the couplings and magnons may still be too strong. Classical spins order too low, which can hide that in the temperature.", "The remaining notes are on the crystal's structure and ground state.", "In our tests on oxides, the gap in r²SCAN with a U missed measured ones by 0.5 eV on average, and was about as often too wide as too narrow.", "r²SCAN+U can choose the wrong magnetic order, or give one to a crystal that really has none."], "caution": "Some of these results are doubtful; see the notes after them.", "structure": {"cell": {"a": 5.477, "b": 5.721, "c": 6.543, "alpha": 90.13, "beta": 77.42, "gamma": 71.71}, "sites": [["Ca", "2i", 0.3345, 0.4019, 0.7685], ["Fe", "1a", 0, 0, 0], ["H", "2i", 0.0818, 0.7208, 0.3367], ["H", "2i", 0.1879, 0.0665, 0.5706], ["P", "2i", 0.3497, 0.2404, 0.2335], ["O", "2i", 0.0673, 0.1551, 0.7045], ["O", "2i", 0.1175, 0.2968, 0.1188], ["O", "2i", 0.3009, 0.4551, 0.3981], ["O", "2i", 0.3819, 0.9966, 0.3328], ["O", "2i", 0.3998, 0.7588, 0.9332]], "relaxed_in": "r²SCAN+U (U = 2.5 eV on Fe)", "starting_structure": "a calculated one from the Materials Project"}, "values": {"neel_temperature_K": 1.5, "mean_field_temperature_K": 6.9, "curie_weiss_temperature_K": -6.6, "model_keeps_the_order": true, "magnon_bandwidth_meV": 0.92, "fastest_magnon_speed_km_per_s": 0.73, "slowest_magnon_speed_km_per_s": 0.06, "mean_spins_with_what_they_induce_μB": {"Fe": 4.0}, "chief_couplings": [{"pair": "Fe–Fe", "distance_Å": 5.48, "neighbours": 2, "spins": "opposed", "J_meV": -0.87}, {"pair": "Fe–Fe", "distance_Å": 5.72, "neighbours": 2, "spins": "parallel", "J_meV": 0.02}, {"pair": "Fe–Fe", "distance_Å": 6.54, "neighbours": 2, "spins": "parallel", "J_meV": 0.0}, {"pair": "Fe–Fe", "distance_Å": 6.56, "neighbours": 2, "spins": "opposed", "J_meV": 0.0}, {"pair": "Fe–Fe", "distance_Å": 7.56, "neighbours": 2, "spins": "opposed", "J_meV": 0.0}, {"pair": "Fe–Fe", "distance_Å": 8.37, "neighbours": 2, "spins": "opposed", "J_meV": 0.0}, {"pair": "Fe–Fe", "distance_Å": 8.68, "neighbours": 2, "spins": "parallel", "J_meV": 0.0}]}, "ground_state": {"method": "r²SCAN+U", "program": "dft", "energy_above_hull_meV_per_atom": 0, "magnetic_order": "antiferromagnetic"}, "notes_on_the_results": {"notes": ["All of one atom's couplings add up to: Fe +1.79 meV. In such a sum each counts as positive where it favours this order. In the model, parallel spins lie 1.7 meV per spin above this order, with the structure held.", "In the model this order is stable against every small turn, so no spiral, canting or other order lies lower.", "In one direction its order has next to no stiffness, since its layers or chains are hardly coupled or since couplings cancel, and a lone layer or chain of such spins never quite orders. So the Monte Carlo's figure is only an estimate: the temperature at which the order spreads across the finite sample that was simulated, or across one of its layers. Whether and where the real crystal orders would depend on its anisotropy and on quantum fluctuations, which are left out."]}, "run_times": {"this_property": ["r²SCAN+U single point, 14 runs (38 atoms, spin-polarised): from 10 s to 41 s (both of those: 36 k-points) on 16 vCPUs, summing to 5.8 min.", "UppASD, classical Heisenberg Monte Carlo temperature scan with the model's ground state and spin waves (2 spins and 14 couplings per cell, supercells of some thousands of spins): 21 s on 16 vCPUs (Intel Xeon).", "Together these used 98 vCPU-minutes."]}}